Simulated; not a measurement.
{"formula": "Sc3CuAu2", "space_group": "P4/mmm", "property": "electric field gradients and quadrupole couplings", "method": {"name": "r²SCAN", "program": "dft", "known_error": "These runs use's own PAW data, which differ from the ground state's."}, "notes": ["The gradients are for atoms at rest. Vzz is the tensor's principal value of largest size. A coupling is the size of eQVzz/h, for the isotope's tabulated quadrupole moment Q (Stone, IAEA, INDC(NDS)-0833, 2021). A site's number counts its element's sites in the structure's order.", "Spin–orbit coupling is left out, which can move the gradients at and beside Au. In our tests it moved some heavy elements' by next to nothing, and Bi's in Bi₂Se₃ by over half."], "caution": "Some of these results are doubtful; see the notes after them.", "structure": {"cell": {"a": 3.34, "c": 10}, "sites": [["Sc", "1a", 0, 0, 0], ["Sc", "2g", 0, 0, 0.3433], ["Cu", "1d", 0.5, 0.5, 0.5], ["Au", "2h", 0.5, 0.5, 0.1718]], "relaxed_in": "r²SCAN", "starting_structure": "a calculated one from the Alexandria database"}, "values": {"sites": {"Sc1": {"Vzz_1e21_V_per_m2": 0.22, "asymmetry": 0.0, "isotope": "45Sc", "quadrupole_coupling_size_MHz": 1.2, "highest_NQR_line_MHz": 0.256}, "Sc2": {"Vzz_1e21_V_per_m2": 0.11, "asymmetry": 0.0, "isotope": "45Sc", "quadrupole_coupling_size_MHz": 0.609, "highest_NQR_line_MHz": 0.131}, "Cu": {"Vzz_1e21_V_per_m2": 1.47, "asymmetry": 0.0, "isotope": "63Cu", "quadrupole_coupling_size_MHz": 7.81, "highest_NQR_line_MHz": 3.9}, "Au": {"Vzz_1e21_V_per_m2": -4.73, "asymmetry": 0.0, "Vzz_axis": "along c", "isotope": "197Au", "quadrupole_coupling_size_MHz": 62.5, "highest_NQR_line_MHz": 31.3}}}, "ground_state": {"method": "r²SCAN", "program": "dft", "energy_above_hull_meV_per_atom": 10, "magnetic_order": "none"}, "notes_on_the_results": {"notes": ["By Löwdin's projections in the DFT code, Au's d orbitals hold 9.60 electrons, and dxy + dx²−y² − (dxz + dyz)/2 − dz² is +0.01, with z along the axis of Vzz. These counts move charge from anions to cations, so they compare only between sites with like neighbours, and to about 0.03 electron. A positive imbalance makes Vzz more positive, but uneven p orbitals, which aren't counted, often outweigh it.", "The gradient at Au is less sure than the known error says. Those of linear gold(I) were 11 to 38% too small, and those of square-planar gold(III) up to 1.9 mm/s off, most of all where the measured one is near zero.", "At Sc1, Sc2 and Cu, a coarser mesh of k-points may change the gradient by up to a quarter, or by 0.04 × 10²¹ V/m² where it is small."]}, "run_times": {"this_property": ["r²SCAN single point with electric field gradients (6 atoms, 3,468 k-points): 92 s on 4 vCPUs (Intel Xeon).", "r²SCAN single point with electric field gradients on a coarser k-mesh as a check (6 atoms, 1,800 k-points): 32 s on 4 vCPUs (Intel Xeon).", "r²SCAN single point (6 atoms, 768 k-points): 15 s on 4 vCPUs (AMD EPYC).", "Together these used 9.3 vCPU-minutes."]}}